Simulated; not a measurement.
{"formula": "MgRh3", "space_group": "Imm2", "property": "Bader charges", "method": {"name": "r²SCAN, with Bader's analysis of the density", "program": "our DFT code", "known_error": "In our tests on over 100 crystals, our DFT code's and VASP's mean charges of an element differed by 0.01 e in the median, and by about 0.3 e at most, in perchlorates, where our DFT code's match a calculation with all the electrons."}, "notes": ["Sites are numbered by element in the order of the structure's list, and are given only where an element's atoms differ by 0.05 e or more.", "A Bader charge is not an oxidation state: in a salt it's usually smaller, and in an alloy it also counts how the atoms share the space.", "Our own script averages the atoms' charges, and gives any maximum of the density on a bond between two like atoms of a non-metal or metalloid to those atoms.", "Electrons between the atoms, as in an electride, count as an atom's unless the density has a maximum there."], "caution": "The crystal's structure or ground state is in some doubt; see the notes after the results.", "structure": {"cell": {"a": 2.752, "b": 8.706, "c": 4.716}, "sites": [["Mg", "2a", 0, 0, 0], ["Rh", "2b", 0, 0.5, 0.0129], ["Rh", "4d", 0, 0.246, 0.3291]], "relaxed_in": "r²SCAN", "starting_structure": "a calculated one from the Materials Project"}, "values": {"mean_charges_e": {"Mg": 1.6, "Rh": -0.53}, "charges_of_unlike_sites_e": {"Rh1": -0.61, "Rh2": -0.5}, "mean_basin_volumes_Å3": {"Mg": 5.0, "Rh": 17.2}}, "ground_state": {"method": "r²SCAN", "program": "our DFT code", "energy_above_hull_meV_per_atom": 0, "magnetic_order": "none"}, "notes_on_the_results": {"notes": ["The remaining notes are on the crystal's structure and ground state.", "Learned potentials relaxed some other structures of this formula and put them higher, and DFT didn't calculate them, so one may still be lower."]}, "run_times": {"this_property": ["Our DFT code, r²SCAN single point with Bader charges (4 atoms, 3,888 k-points): 37 s on 4 vCPUs (AMD EPYC)."]}}